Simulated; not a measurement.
{"formula": "Ca3Bi2F", "space_group": "Pnma", "property": "electric field gradients and quadrupole couplings", "method": {"name": "r²SCAN+rVV10", "program": "dft", "known_error": "In our tests on 74 crystals, 83 quadrupole couplings of various elements lay typically 10% from the measured ones, and within 25% four times in five, though small ones can be far off."}, "notes": ["The gradients are for atoms at rest. Vzz is the tensor's principal value of largest size. A coupling is the size of eQVzz/h, for the isotope's tabulated quadrupole moment Q (Stone, IAEA, INDC(NDS)-0833, 2021, and for Bi arXiv:2503.19488). A site's number counts its element's sites in the structure's order. The gradients are calculated with harder PAW data than usual, which can change the gradients at elements other than Bi by about a tenth.", "Spin–orbit coupling is left out, which can move the gradients at and beside Bi. In our tests it moved some heavy elements' by next to nothing, and Bi's in Bi₂Se₃ by over half."], "caution": "Some of these results are doubtful; see the notes after them.", "values": {"sites": {"Ca1": {"Vzz_1e21_V_per_m2": -1.28, "asymmetry": 0.52, "isotope": "43Ca", "quadrupole_coupling_size_MHz": 1.26, "highest_NQR_line_MHz": 0.262}, "Ca2": {"Vzz_1e21_V_per_m2": -1.41, "asymmetry": 0.16, "isotope": "43Ca", "quadrupole_coupling_size_MHz": 1.39, "highest_NQR_line_MHz": 0.298}, "Ca3": {"Vzz_1e21_V_per_m2": 1.37, "asymmetry": 0.95, "isotope": "43Ca", "quadrupole_coupling_size_MHz": 1.35, "highest_NQR_line_MHz": 0.262}, "Bi1": {"Vzz_1e21_V_per_m2": 79.5, "asymmetry": 0.26, "Vzz_axis": "along b", "isotope": "209Bi", "quadrupole_coupling_size_MHz": 811, "highest_NQR_line_MHz": 134}, "Bi2": {"Vzz_1e21_V_per_m2": 52.2, "asymmetry": 0.31, "Vzz_axis": "along b", "isotope": "209Bi", "quadrupole_coupling_size_MHz": 533, "highest_NQR_line_MHz": 88.1}, "F": {"Vzz_1e21_V_per_m2": 0.51, "asymmetry": 0.35}}}, "structure": {"cell": {"a": 9.31, "b": 3.998, "c": 17.852}, "sites": [["Ca", "4c", 0.0262, 0.25, 0.1042], ["Ca", "4c", 0.1235, 0.25, 0.5803], ["Ca", "4c", 0.3104, 0.25, 0.7711], ["Bi", "4c", 0.2477, 0.25, 0.9535], ["Bi", "4c", 0.43, 0.25, 0.2193], ["F", "4c", 0.3579, 0.25, 0.635]], "relaxed_in": "r²SCAN+rVV10", "starting_structure": "a calculated one from the Alexandria database"}, "ground_state": {"method": "r²SCAN+rVV10", "program": "dft", "energy_above_hull_meV_per_atom": 36, "magnetic_order": "none"}, "notes_on_the_results": {"notes": ["By Löwdin's projections, Bi1's p orbital along the axis of Vzz holds 1.12 electrons, and the two across it 1.47 each on average; Bi2's p orbital along the axis of Vzz holds 1.21 electrons, and the two across it 1.46 each on average. These counts move charge from anions to cations, so they compare only between sites with like neighbours, and to about 0.03 electron. In our tests such counts followed large changes of a gradient, but not always those of about 10%.", "At Ca1, Ca2, Ca3 and F, a coarser mesh of k-points may change the gradient by up to a quarter, or by 0.04 × 10²¹ V/m² where it is small.", "Where the asymmetry is near 1, Vzz's sign and axis say little.", "The remaining notes are on the crystal's structure and ground state.", "Spin–orbit coupling takes the ground state's density of states at the Fermi level from 0.15 to 0.18 per eV per atom."]}, "run_times": {"this_property": ["r²SCAN+rVV10 single point with electric field gradients, 2 runs (24 atoms, 800 eV cutoff): 2.9 min (144 k-points) and 3.6 min (288 k-points) on 16 vCPUs (Intel Xeon).", "r²SCAN+rVV10 single point (24 atoms, 144 k-points): 33 s on 16 vCPUs (AMD EPYC).", "Together these used 1.9 vCPU-hours."]}}